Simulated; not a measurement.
{"formula": "AgBi2PdO6", "space_group": "R3", "property": "Bader charges", "method": {"name": "r²SCAN, with Bader's analysis of the density", "program": "our DFT code", "known_error": "In our tests on over 100 crystals, our DFT code's and VASP's mean charges of an element differed by 0.01 e in the median, and by about 0.3 e at most, in perchlorates, where our DFT code's match a calculation with all the electrons."}, "notes": ["Sites are numbered by element in the order of the structure's list, and are given only where an element's atoms differ by 0.05 e or more.", "A Bader charge is not an oxidation state: in a salt it's usually smaller, and in an alloy it also counts how the atoms share the space.", "Our own script averages the atoms' charges, and gives any maximum of the density on a bond between two like atoms of a non-metal or metalloid to those atoms.", "Electrons between the atoms, as in an electride, count as an atom's unless the density has a maximum there.", "The values leave out spin–orbit coupling.", "The remaining notes are on the crystal's structure and ground state.", "Without a U, r²SCAN can turn an insulating oxide or halide with moments into a metal.", "r²SCAN can give a metal moments that are too large, or that the real one lacks, and can choose the wrong order."], "caution": "The crystal's structure or ground state is in some doubt; see the notes after the results.", "values": {"mean_charges_e": {"Ag": 0.8, "Bi": 2.02, "Pd": 1.45, "O": -1.05}, "charges_of_unlike_sites_e": {"Bi1": 2.07, "Bi2": 1.98}, "mean_basin_volumes_Å3": {"Ag": 16.4, "Bi": 17.8, "Pd": 11.3, "O": 12.8}}, "structure": {"cell": {"a": 5.717, "c": 14.835}, "sites": [["Ag", "3a", 0, 0, 0], ["Bi", "3a", 0, 0, 0.2147], ["Bi", "3a", 0, 0, 0.7289], ["Pd", "3a", 0, 0, 0.5206], ["O", "9b", 0.0567, 0.3368, 0.1165], ["O", "9b", 0.056, 0.6545, 0.272]], "relaxed_in": "r²SCAN", "starting_structure": "a calculated one from the Alexandria database"}, "ground_state": {"method": "r²SCAN", "program": "our DFT code", "energy_above_hull_meV_per_atom": 85, "magnetic_order": "ferromagnetic", "kind_of_order_is_decided_in_this_method": false}, "notes_on_the_results": {"notes": ["The remaining notes are on the crystal's structure and ground state.", "The magnetic order is undecided, since a rougher run with opposed spins, which are slight within the atomic spheres, ended near or below parallel spins and wasn't followed up."]}, "run_times": {"this_property": ["Our DFT code, r²SCAN single point with Bader charges (10 atoms, 9×9×9 k-mesh, spin-polarised): 57 s on 16 vCPUs (Intel Xeon)."]}}